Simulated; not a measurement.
{"formula": "SrGe2O5", "space_group": "Cmce", "property": "shifts of the vibrations at Γ with pressure", "method": {"name": "harmonic modes at Γ, from force constants by perturbation theory in r²SCAN, in cells with 2% less and more volume, with the shape and atoms relaxed", "program": "The DFT code, with our own scripts for the modes and their slopes", "known_error": "In our tests on 14 insulators without moments, half of 62 measured slopes, all under 10 cm⁻¹ per GPa, were met within 0.4, and nine in ten within 1.1."}, "notes": ["A Grüneisen parameter is −d ln ν/d ln V, and a slope is that times the frequency over the bulk modulus, both at zero pressure and 0 K.", "Under 50 cm⁻¹ neither a Grüneisen parameter nor a slope counts as a value, since a small error in the forces can change them much.", "In our tests, two codes' Grüneisen parameters differed by up to 0.15 for lines above 170 cm⁻¹, and mostly by up to 0.4 for those from 90 to 150, and none under 90 was compared. For a line near 90 cm⁻¹ that pressure softens fast, they were −5.9 and −4.4.", "Polar modes are taken at their transverse frequencies.", "The remaining notes are on the crystal's structure and ground state.", "The gap in r²SCAN is typically 20 to 30% too narrow, by our tests."], "values": {"highest_mode_slope_cm-1_per_GPa": 3.9, "highest_mode_gruneisen_parameter": 0.51, "least_gruneisen_parameter_of_modes_from_50_cm-1": null, "modes": [{"frequency_cm-1": 47, "symmetry": "Ag", "allowed_in": "Raman", "gruneisen_parameter": null, "slope_cm-1_per_GPa": null, "kinetic_energy_and_motion": "Ge 53%, O 26%, Sr 21%"}, {"frequency_cm-1": 51, "symmetry": "B1g", "allowed_in": "Raman", "gruneisen_parameter": 3.3, "slope_cm-1_per_GPa": 1.5, "kinetic_energy_and_motion": "Ge 50%, O 32%, Sr 18%"}, {"frequency_cm-1": 59, "symmetry": "B1g", "allowed_in": "Raman", "gruneisen_parameter": null, "slope_cm-1_per_GPa": null, "kinetic_energy_and_motion": "O 84%"}, {"frequency_cm-1": 77, "symmetry": "B1u", "allowed_in": "infrared", "gruneisen_parameter": 1.3, "slope_cm-1_per_GPa": 0.8, "kinetic_energy_and_motion": "Sr 52%, Ge 34%"}, {"frequency_cm-1": 83, "symmetry": "Au", "allowed_in": "neither Raman nor infrared", "gruneisen_parameter": 0.7, "slope_cm-1_per_GPa": 0.5, "kinetic_energy_and_motion": "Sr 64%, Ge 27%"}, {"frequency_cm-1": 92, "symmetry": "B3u", "allowed_in": "infrared", "gruneisen_parameter": 3.6, "slope_cm-1_per_GPa": 2.8, "kinetic_energy_and_motion": "O 80%"}, {"frequency_cm-1": 95, "symmetry": "B1u", "allowed_in": "infrared", "gruneisen_parameter": 7.0, "slope_cm-1_per_GPa": 5.7, "kinetic_energy_and_motion": "Sr 70%, O 15%"}, {"frequency_cm-1": 96, "symmetry": "B3g", "allowed_in": "Raman", "gruneisen_parameter": 5.1, "slope_cm-1_per_GPa": 4.2, "kinetic_energy_and_motion": "Sr 67%, Ge 21%"}, {"frequency_cm-1": 101, "symmetry": "B3g", "allowed_in": "Raman", "gruneisen_parameter": 2.8, "slope_cm-1_per_GPa": 2.4, "kinetic_energy_and_motion": "Ge 49%, Sr 31%, O 20%"}, {"frequency_cm-1": 101, "symmetry": "Ag", "allowed_in": "Raman", "gruneisen_parameter": 4.3, "slope_cm-1_per_GPa": 3.7, "kinetic_energy_and_motion": "Sr 96%"}, {"frequency_cm-1": 106, "symmetry": "B2g", "allowed_in": "Raman", "gruneisen_parameter": 1.9, "slope_cm-1_per_GPa": 1.7, "kinetic_energy_and_motion": "Sr 59%, Ge 31%"}, {"frequency_cm-1": 117, "symmetry": "B3g", "allowed_in": "Raman", "gruneisen_parameter": 2.0, "slope_cm-1_per_GPa": 2.0, "kinetic_energy_and_motion": "Ge 45%, Sr 41%"}, {"frequency_cm-1": 122, "symmetry": "B2u", "allowed_in": "infrared", "gruneisen_parameter": 2.4, "slope_cm-1_per_GPa": 2.5, "kinetic_energy_and_motion": "Sr 84%"}, {"frequency_cm-1": 134, "symmetry": "B2u", "allowed_in": "infrared", "gruneisen_parameter": 2.4, "slope_cm-1_per_GPa": 2.8, "kinetic_energy_and_motion": "Sr 78%"}, {"frequency_cm-1": 135, "symmetry": "B1u", "allowed_in": "infrared", "gruneisen_parameter": 2.0, "slope_cm-1_per_GPa": 2.3, "kinetic_energy_and_motion": "Sr 46%, Ge 31%, O 23%"}, {"frequency_cm-1": 139, "symmetry": "B3g", "allowed_in": "Raman", "gruneisen_parameter": 2.0, "slope_cm-1_per_GPa": 2.4, "kinetic_energy_and_motion": "Sr 57%, Ge 25%, O 18%"}, {"frequency_cm-1": 140, "symmetry": "Ag", "allowed_in": "Raman", "gruneisen_parameter": 2.4, "slope_cm-1_per_GPa": 2.8, "kinetic_energy_and_motion": "Sr 77%"}, {"frequency_cm-1": 144, "symmetry": "B3u", "allowed_in": "infrared", "gruneisen_parameter": 2.4, "slope_cm-1_per_GPa": 3.0, "kinetic_energy_and_motion": "Sr 64%, O 23%"}, {"frequency_cm-1": 146, "symmetry": "B1g", "allowed_in": "Raman", "gruneisen_parameter": 2.0, "slope_cm-1_per_GPa": 2.5, "kinetic_energy_and_motion": "Sr 70%, O 22%"}, {"frequency_cm-1": 156, "symmetry": "B2g", "allowed_in": "Raman", "gruneisen_parameter": 1.0, "slope_cm-1_per_GPa": 1.3, "kinetic_energy_and_motion": "O 65%, Sr 19%, Ge 16%"}, {"frequency_cm-1": 169, "symmetry": "Au", "allowed_in": "neither Raman nor infrared", "gruneisen_parameter": 1.8, "slope_cm-1_per_GPa": 2.6, "kinetic_energy_and_motion": "Ge 36%, O 32%, Sr 32%"}, {"frequency_cm-1": 177, "symmetry": "B2g", "allowed_in": "Raman", "gruneisen_parameter": 1.04, "slope_cm-1_per_GPa": 1.6, "kinetic_energy_and_motion": "O 53%, Ge 26%, Sr 21%"}, {"frequency_cm-1": 184, "symmetry": "B1g", "allowed_in": "Raman", "gruneisen_parameter": 0.25, "slope_cm-1_per_GPa": 0.4, "kinetic_energy_and_motion": "O 84%"}, {"frequency_cm-1": 185, "symmetry": "B2u", "allowed_in": "infrared", "gruneisen_parameter": 0.63, "slope_cm-1_per_GPa": 1.0, "kinetic_energy_and_motion": "Ge 72%, O 20%"}, {"frequency_cm-1": 189, "symmetry": "Ag", "allowed_in": "Raman", "gruneisen_parameter": 0.64, "slope_cm-1_per_GPa": 1.0, "kinetic_energy_and_motion": "Ge 76%, O 22%"}, {"frequency_cm-1": 203, "symmetry": "Au", "allowed_in": "neither Raman nor infrared", "gruneisen_parameter": 1.68, "slope_cm-1_per_GPa": 2.9, "kinetic_energy_and_motion": "O 87%"}, {"frequency_cm-1": 203, "symmetry": "B3u", "allowed_in": "infrared", "gruneisen_parameter": 0.64, "slope_cm-1_per_GPa": 1.1, "kinetic_energy_and_motion": "O 89%"}, {"frequency_cm-1": 241, "symmetry": "B1u", "allowed_in": "infrared", "gruneisen_parameter": 0.6, "slope_cm-1_per_GPa": 1.2, "kinetic_energy_and_motion": "Ge 59%, O 39%"}, {"frequency_cm-1": 246, "symmetry": "B3g", "allowed_in": "Raman", "gruneisen_parameter": 0.67, "slope_cm-1_per_GPa": 1.4, "kinetic_energy_and_motion": "Ge 59%, O 38%"}, {"frequency_cm-1": 247, "symmetry": "B2u", "allowed_in": "infrared", "gruneisen_parameter": 0.52, "slope_cm-1_per_GPa": 1.1, "kinetic_energy_and_motion": "Ge 68%, O 32%"}, {"frequency_cm-1": 248, "symmetry": "Ag", "allowed_in": "Raman", "gruneisen_parameter": 0.58, "slope_cm-1_per_GPa": 1.2, "kinetic_energy_and_motion": "Ge 67%, O 32%"}, {"frequency_cm-1": 251, "symmetry": "B3g", "allowed_in": "Raman", "gruneisen_parameter": 0.97, "slope_cm-1_per_GPa": 2.1, "kinetic_energy_and_motion": "Ge 80%, O 19%"}, {"frequency_cm-1": 251, "symmetry": "B1g", "allowed_in": "Raman", "gruneisen_parameter": 0.85, "slope_cm-1_per_GPa": 1.8, "kinetic_energy_and_motion": "O 55%, Ge 45%"}, {"frequency_cm-1": 253, "symmetry": "B1u", "allowed_in": "infrared", "gruneisen_parameter": 1.03, "slope_cm-1_per_GPa": 2.2, "kinetic_energy_and_motion": "Ge 77%, O 21%"}, {"frequency_cm-1": 259, "symmetry": "B3u", "allowed_in": "infrared", "gruneisen_parameter": 1.0, "slope_cm-1_per_GPa": 2.2, "kinetic_energy_and_motion": "O 70%, Ge 30%"}, {"frequency_cm-1": 277, "symmetry": "B1g", "allowed_in": "Raman", "gruneisen_parameter": 0.53, "slope_cm-1_per_GPa": 1.2, "kinetic_energy_and_motion": "O 65%, Ge 35%"}, {"frequency_cm-1": 286, "symmetry": "B2u", "allowed_in": "infrared", "gruneisen_parameter": 0.68, "slope_cm-1_per_GPa": 1.7, "kinetic_energy_and_motion": "Ge 60%, O 39%"}, {"frequency_cm-1": 294, "symmetry": "B2g", "allowed_in": "Raman", "gruneisen_parameter": 0.61, "slope_cm-1_per_GPa": 1.5, "kinetic_energy_and_motion": "Ge 54%, O 46%"}, {"frequency_cm-1": 295, "symmetry": "Ag", "allowed_in": "Raman", "gruneisen_parameter": 0.86, "slope_cm-1_per_GPa": 2.1, "kinetic_energy_and_motion": "Ge 65%, O 34%"}, {"frequency_cm-1": 295, "symmetry": "Au", "allowed_in": "neither Raman nor infrared", "gruneisen_parameter": 0.55, "slope_cm-1_per_GPa": 1.4, "kinetic_energy_and_motion": "O 58%, Ge 42%"}, {"frequency_cm-1": 295, "symmetry": "B3u", "allowed_in": "infrared", "gruneisen_parameter": 0.76, "slope_cm-1_per_GPa": 1.9, "kinetic_energy_and_motion": "O 55%, Ge 44%"}, {"frequency_cm-1": 304, "symmetry": "B1u", "allowed_in": "infrared", "gruneisen_parameter": 0.41, "slope_cm-1_per_GPa": 1.1, "kinetic_energy_and_motion": "O 62%, Ge 37%"}, {"frequency_cm-1": 313, "symmetry": "Au", "allowed_in": "neither Raman nor infrared", "gruneisen_parameter": 0.87, "slope_cm-1_per_GPa": 2.3, "kinetic_energy_and_motion": "O 77%, Ge 23%"}, {"frequency_cm-1": 325, "symmetry": "B3g", "allowed_in": "Raman", "gruneisen_parameter": 0.69, "slope_cm-1_per_GPa": 1.9, "kinetic_energy_and_motion": "O 70%, Ge 29%"}, {"frequency_cm-1": 335, "symmetry": "B2u", "allowed_in": "infrared", "gruneisen_parameter": 0.62, "slope_cm-1_per_GPa": 1.8, "kinetic_energy_and_motion": "O 70%, Ge 30%"}, {"frequency_cm-1": 336, "symmetry": "B2g", "allowed_in": "Raman", "gruneisen_parameter": 1.2, "slope_cm-1_per_GPa": 3.4, "kinetic_energy_and_motion": "O 88%"}, {"frequency_cm-1": 344, "symmetry": "B3u", "allowed_in": "infrared", "gruneisen_parameter": 0.57, "slope_cm-1_per_GPa": 1.7, "kinetic_energy_and_motion": "O 84%, Ge 16%"}, {"frequency_cm-1": 357, "symmetry": "B1g", "allowed_in": "Raman", "gruneisen_parameter": 0.75, "slope_cm-1_per_GPa": 2.3, "kinetic_energy_and_motion": "O 86%"}, {"frequency_cm-1": 357, "symmetry": "Ag", "allowed_in": "Raman", "gruneisen_parameter": 0.97, "slope_cm-1_per_GPa": 2.9, "kinetic_energy_and_motion": "O 76%, Ge 23%"}, {"frequency_cm-1": 373, "symmetry": "B2g", "allowed_in": "Raman", "gruneisen_parameter": 0.81, "slope_cm-1_per_GPa": 2.6, "kinetic_energy_and_motion": "O 87%"}, {"frequency_cm-1": 400, "symmetry": "B1u", "allowed_in": "infrared", "gruneisen_parameter": 0.51, "slope_cm-1_per_GPa": 1.7, "kinetic_energy_and_motion": "O 73%, Ge 26%"}, {"frequency_cm-1": 406, "symmetry": "Ag", "allowed_in": "Raman", "gruneisen_parameter": 1.06, "slope_cm-1_per_GPa": 3.7, "kinetic_energy_and_motion": "O 86%; stretches Ge–O"}, {"frequency_cm-1": 409, "symmetry": "Au", "allowed_in": "neither Raman nor infrared", "gruneisen_parameter": 0.94, "slope_cm-1_per_GPa": 3.3, "kinetic_energy_and_motion": "O 70%, Ge 30%"}, {"frequency_cm-1": 411, "symmetry": "B3g", "allowed_in": "Raman", "gruneisen_parameter": 1.1, "slope_cm-1_per_GPa": 3.9, "kinetic_energy_and_motion": "O 97%; stretches Ge–O"}, {"frequency_cm-1": 411, "symmetry": "B1g", "allowed_in": "Raman", "gruneisen_parameter": 1.01, "slope_cm-1_per_GPa": 3.5, "kinetic_energy_and_motion": "O 96%; stretches Ge–O"}, {"frequency_cm-1": 423, "symmetry": "B3g", "allowed_in": "Raman", "gruneisen_parameter": 0.58, "slope_cm-1_per_GPa": 2.1, "kinetic_energy_and_motion": "O 81%, Ge 19%"}, {"frequency_cm-1": 439, "symmetry": "B2g", "allowed_in": "Raman", "gruneisen_parameter": 0.49, "slope_cm-1_per_GPa": 1.8, "kinetic_energy_and_motion": "O 72%, Ge 28%"}, {"frequency_cm-1": 442, "symmetry": "B3u", "allowed_in": "infrared", "gruneisen_parameter": 1.41, "slope_cm-1_per_GPa": 5.3, "kinetic_energy_and_motion": "O 99%; stretches Ge–O"}, {"frequency_cm-1": 452, "symmetry": "Au", "allowed_in": "neither Raman nor infrared", "gruneisen_parameter": 0.85, "slope_cm-1_per_GPa": 3.3, "kinetic_energy_and_motion": "O 87%"}, {"frequency_cm-1": 457, "symmetry": "B2u", "allowed_in": "infrared", "gruneisen_parameter": 1.31, "slope_cm-1_per_GPa": 5.1, "kinetic_energy_and_motion": "O 80%, Ge 20%; stretches Ge–O"}, {"frequency_cm-1": 460, "symmetry": "B1u", "allowed_in": "infrared", "gruneisen_parameter": 1.31, "slope_cm-1_per_GPa": 5.1, "kinetic_energy_and_motion": "O 97%; stretches Ge–O"}, {"frequency_cm-1": 473, "symmetry": "B1u", "allowed_in": "infrared", "gruneisen_parameter": 0.71, "slope_cm-1_per_GPa": 2.9, "kinetic_energy_and_motion": "O 84%, Ge 16%; stretches Ge–O"}, {"frequency_cm-1": 489, "symmetry": "Ag", "allowed_in": "Raman", "gruneisen_parameter": 0.49, "slope_cm-1_per_GPa": 2.0, "kinetic_energy_and_motion": "O 71%, Ge 29%"}, {"frequency_cm-1": 491, "symmetry": "B2u", "allowed_in": "infrared", "gruneisen_parameter": 0.54, "slope_cm-1_per_GPa": 2.3, "kinetic_energy_and_motion": "O 77%, Ge 23%"}, {"frequency_cm-1": 521, "symmetry": "B2g", "allowed_in": "Raman", "gruneisen_parameter": 0.62, "slope_cm-1_per_GPa": 2.8, "kinetic_energy_and_motion": "O 97%"}, {"frequency_cm-1": 523, "symmetry": "Au", "allowed_in": "neither Raman nor infrared", "gruneisen_parameter": 0.7, "slope_cm-1_per_GPa": 3.1, "kinetic_energy_and_motion": "O 97%"}, {"frequency_cm-1": 551, "symmetry": "B3g", "allowed_in": "Raman", "gruneisen_parameter": 0.65, "slope_cm-1_per_GPa": 3.0, "kinetic_energy_and_motion": "O 82%, Ge 18%; stretches Ge–O"}, {"frequency_cm-1": 556, "symmetry": "B1u", "allowed_in": "infrared", "gruneisen_parameter": 0.61, "slope_cm-1_per_GPa": 2.9, "kinetic_energy_and_motion": "O 80%, Ge 20%; stretches Ge–O"}, {"frequency_cm-1": 560, "symmetry": "B2u", "allowed_in": "infrared", "gruneisen_parameter": 0.8, "slope_cm-1_per_GPa": 3.8, "kinetic_energy_and_motion": "O 87%; stretches Ge–O"}, {"frequency_cm-1": 570, "symmetry": "Ag", "allowed_in": "Raman", "gruneisen_parameter": 0.87, "slope_cm-1_per_GPa": 4.2, "kinetic_energy_and_motion": "O 92%; stretches Ge–O"}, {"frequency_cm-1": 590, "symmetry": "B3g", "allowed_in": "Raman", "gruneisen_parameter": 0.9, "slope_cm-1_per_GPa": 4.5, "kinetic_energy_and_motion": "O 85%; stretches Ge–O"}, {"frequency_cm-1": 613, "symmetry": "B2u", "allowed_in": "infrared", "gruneisen_parameter": 0.63, "slope_cm-1_per_GPa": 3.3, "kinetic_energy_and_motion": "O 86%; stretches Ge–O"}, {"frequency_cm-1": 617, "symmetry": "Ag", "allowed_in": "Raman", "gruneisen_parameter": 0.68, "slope_cm-1_per_GPa": 3.6, "kinetic_energy_and_motion": "O 83%, Ge 17%; stretches Ge–O"}, {"frequency_cm-1": 619, "symmetry": "B3u", "allowed_in": "infrared", "gruneisen_parameter": 0.95, "slope_cm-1_per_GPa": 5.0, "kinetic_energy_and_motion": "O 81%, Ge 19%; stretches Ge–O"}, {"frequency_cm-1": 619, "symmetry": "B1g", "allowed_in": "Raman", "gruneisen_parameter": 0.94, "slope_cm-1_per_GPa": 5.0, "kinetic_energy_and_motion": "O 82%, Ge 18%; stretches Ge–O"}, {"frequency_cm-1": 625, "symmetry": "Au", "allowed_in": "neither Raman nor infrared", "gruneisen_parameter": 0.95, "slope_cm-1_per_GPa": 5.1, "kinetic_energy_and_motion": "O 82%, Ge 18%; stretches Ge–O"}, {"frequency_cm-1": 625, "symmetry": "B2g", "allowed_in": "Raman", "gruneisen_parameter": 0.94, "slope_cm-1_per_GPa": 5.0, "kinetic_energy_and_motion": "O 82%, Ge 18%; stretches Ge–O"}, {"frequency_cm-1": 647, "symmetry": "B3g", "allowed_in": "Raman", "gruneisen_parameter": 0.89, "slope_cm-1_per_GPa": 4.9, "kinetic_energy_and_motion": "O 83%, Ge 17%; stretches Ge–O"}, {"frequency_cm-1": 648, "symmetry": "B1u", "allowed_in": "infrared", "gruneisen_parameter": 0.88, "slope_cm-1_per_GPa": 4.9, "kinetic_energy_and_motion": "O 83%, Ge 17%; stretches Ge–O"}, {"frequency_cm-1": 651, "symmetry": "Ag", "allowed_in": "Raman", "gruneisen_parameter": 0.84, "slope_cm-1_per_GPa": 4.7, "kinetic_energy_and_motion": "O 83%, Ge 17%; stretches Ge–O"}, {"frequency_cm-1": 653, "symmetry": "B2u", "allowed_in": "infrared", "gruneisen_parameter": 0.83, "slope_cm-1_per_GPa": 4.6, "kinetic_energy_and_motion": "O 83%, Ge 17%; stretches Ge–O"}, {"frequency_cm-1": 661, "symmetry": "B1g", "allowed_in": "Raman", "gruneisen_parameter": 0.88, "slope_cm-1_per_GPa": 4.9, "kinetic_energy_and_motion": "O 94%; stretches Ge–O"}, {"frequency_cm-1": 662, "symmetry": "B3u", "allowed_in": "infrared", "gruneisen_parameter": 0.88, "slope_cm-1_per_GPa": 5.0, "kinetic_energy_and_motion": "O 94%; stretches Ge–O"}, {"frequency_cm-1": 738, "symmetry": "B1u", "allowed_in": "infrared", "gruneisen_parameter": 0.85, "slope_cm-1_per_GPa": 5.3, "kinetic_energy_and_motion": "O 93%; stretches Ge–O"}, {"frequency_cm-1": 741, "symmetry": "B3g", "allowed_in": "Raman", "gruneisen_parameter": 0.86, "slope_cm-1_per_GPa": 5.4, "kinetic_energy_and_motion": "O 94%; stretches Ge–O"}, {"frequency_cm-1": 759, "symmetry": "B2u", "allowed_in": "infrared", "gruneisen_parameter": 0.83, "slope_cm-1_per_GPa": 5.4, "kinetic_energy_and_motion": "O 91%; stretches Ge–O"}, {"frequency_cm-1": 760, "symmetry": "Ag", "allowed_in": "Raman", "gruneisen_parameter": 0.83, "slope_cm-1_per_GPa": 5.4, "kinetic_energy_and_motion": "O 91%; stretches Ge–O"}, {"frequency_cm-1": 783, "symmetry": "B1u", "allowed_in": "infrared", "gruneisen_parameter": 0.72, "slope_cm-1_per_GPa": 4.8, "kinetic_energy_and_motion": "O 98%; stretches Ge–O"}, {"frequency_cm-1": 785, "symmetry": "B3g", "allowed_in": "Raman", "gruneisen_parameter": 0.74, "slope_cm-1_per_GPa": 5.0, "kinetic_energy_and_motion": "O 99%; stretches Ge–O"}, {"frequency_cm-1": 809, "symmetry": "B2u", "allowed_in": "infrared", "gruneisen_parameter": 0.54, "slope_cm-1_per_GPa": 3.7, "kinetic_energy_and_motion": "O 93%; stretches Ge–O"}, {"frequency_cm-1": 811, "symmetry": "Ag", "allowed_in": "Raman", "gruneisen_parameter": 0.56, "slope_cm-1_per_GPa": 3.9, "kinetic_energy_and_motion": "O 94%; stretches Ge–O"}, {"frequency_cm-1": 852, "symmetry": "B1u", "allowed_in": "infrared", "gruneisen_parameter": 0.5, "slope_cm-1_per_GPa": 3.6, "kinetic_energy_and_motion": "O 91%; stretches Ge–O"}, {"frequency_cm-1": 896, "symmetry": "B3g", "allowed_in": "Raman", "gruneisen_parameter": 0.51, "slope_cm-1_per_GPa": 3.9, "kinetic_energy_and_motion": "O 86%; stretches Ge–O"}], "bulk_modulus_GPa": 117, "percent_change_of_axes_for_1_percent_of_volume": {"a": 0.2, "b": 0.26, "c": 0.54}}, "structure": {"cell": {"a": 5.463, "b": 9.726, "c": 13.768}, "sites": [["Sr", "8f", 0, 0.162, 0.0833], ["Ge", "8f", 0, 0.0052, 0.6365], ["Ge", "8f", 0, 0.1735, 0.8214], ["O", "8e", 0.25, 0.2501, 0.25], ["O", "8f", 0, 0.0046, 0.7623], ["O", "8f", 0, 0.1672, 0.4059], ["O", "16g", 0.2419, 0.0935, 0.9126]], "relaxed_in": "r²SCAN", "starting_structure": "a calculated one from the Open Quantum Materials Database"}, "ground_state": {"method": "r²SCAN", "program": "dft", "energy_above_hull_meV_per_atom": 19, "magnetic_order": "none"}, "notes_on_the_results": {"notes": ["The line at 59 cm⁻¹ moves too unevenly on the two sides to have a single slope. Squeezing and stretching give Grüneisen parameters of 7.70 and 4.59. Any other figure for such a line is the mean of the two sides', and counts as no value.", "A separate calculation of its harmonic spectrum, by frozen waves, found no imaginary mode at its own wavevectors.", "The remaining notes are on the crystal's structure and ground state.", "Another structure of this formula, one built by analogy in space group P-1, lies 9 meV per atom below the crystal."]}, "run_times": {"this_property": ["r²SCAN relaxation in a fixed cell, 6 runs (32 atoms, 147 k-points): from 18 s (2 steps) to 72 s (5 steps) on 16 vCPUs, summing to 3.7 min.", "r²SCAN DFPT Γ-point phonons with their ground state, 3 runs (32 atoms, 50 k-points): 1.7 to 2.8 min each on 16 vCPUs (Intel Xeon), summing to 6.8 min.", "Together these used 2.8 vCPU-hours."]}}